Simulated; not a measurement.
{"formula": "LiNiPa2S5", "space_group": "Cmc2_1", "property": "electric field gradients and quadrupole couplings", "method": {"name": "r²SCAN", "program": "our DFT code", "known_error": "In our tests on 74 crystals, none a known magnet or with a U, 83 quadrupole couplings lay typically 10% from the measured ones, but small ones can be far off, and in four salts with nearly degenerate d orbitals Fe's Mössbauer splittings were mostly 1.6 to 3 times too large."}, "notes": ["The gradients are for atoms at rest. Vzz is the tensor's principal value of largest size. A coupling is the size of eQVzz/h, for the isotope's tabulated quadrupole moment Q (Stone, IAEA, INDC(NDS)-0833, 2021). A site's number counts its element's sites in the structure's order.", "Spin–orbit coupling is left out, which can move the gradients at and beside Pa. In our tests it moved some heavy elements' by next to nothing, and Bi's in Bi₂Se₃ by over half.", "The gradient at Ni is less sure than the known error says. In our repeats of gradients over 0.3 × 10²¹ V/m² that passed our other checks, our DFT code's and VASP's sizes differed by over a quarter at 17 of 48 sites of Ni and 12 of 44 of Ir, against 4% of all others.", "The remaining notes are on the crystal's structure and ground state.", "Few compounds of Pa have been made, so a missing competing phase is likelier than usual.", "A partly filled 5f shell has several states in r²SCAN, and a calculation can end in one that is up to 0.1 eV per atom above the lowest, with another gap and another ranking of the magnetic orders.", "r²SCAN puts the filled 5f levels of protactinium too high and the empty ones too low, which can close a gap, and then makes its magnetic order unreliable.", "r²SCAN can give a metal moments that are too large, or that the real one lacks, and can choose the wrong order."], "caution": "Some of these results are doubtful; see the notes after them.", "values": {"sites": {"Li": {"Vzz_1e21_V_per_m2": -0.05, "asymmetry": 0.76, "isotope": "7Li", "quadrupole_coupling_size_MHz": 0.047, "highest_NQR_line_MHz": 0.026}, "Ni": {"Vzz_1e21_V_per_m2": 1.38, "asymmetry": 0.61, "isotope": "61Ni", "quadrupole_coupling_size_MHz": 5.42, "highest_NQR_line_MHz": 2.88}, "Pa1": {"Vzz_1e21_V_per_m2": null}, "Pa2": {"Vzz_1e21_V_per_m2": null}, "S1": {"Vzz_1e21_V_per_m2": -4.48, "asymmetry": 0.49, "isotope": "33S", "quadrupole_coupling_size_MHz": 7.51, "highest_NQR_line_MHz": 3.9}, "S2": {"Vzz_1e21_V_per_m2": 1.9, "asymmetry": 0.7, "isotope": "33S", "quadrupole_coupling_size_MHz": 3.18, "highest_NQR_line_MHz": 1.71}, "S3": {"Vzz_1e21_V_per_m2": 3.51, "asymmetry": 0.23, "isotope": "33S", "quadrupole_coupling_size_MHz": 5.89, "highest_NQR_line_MHz": 2.97}, "S4": {"Vzz_1e21_V_per_m2": -4.7, "asymmetry": 0.09, "isotope": "33S", "quadrupole_coupling_size_MHz": 7.88, "highest_NQR_line_MHz": 3.94}, "S5": {"Vzz_1e21_V_per_m2": 1.72, "asymmetry": 0.31, "isotope": "33S", "quadrupole_coupling_size_MHz": 2.88, "highest_NQR_line_MHz": 1.46}}}, "structure": {"cell": {"a": 3.729, "b": 15.636, "c": 11.361}, "sites": [["Li", "4a", 0, 0.1712, 0], ["Ni", "4a", 0, 0.4534, 0.3803], ["Pa", "4a", 0, 0.1202, 0.3146], ["Pa", "4a", 0, 0.1233, 0.6686], ["S", "4a", 0, 0.0085, 0.9739], ["S", "4a", 0, 0.3044, 0.6595], ["S", "4a", 0, 0.3153, 0.328], ["S", "4a", 0, 0.3325, 0.9911], ["S", "4a", 0, 0.4944, 0.7064]], "relaxed_in": "r²SCAN", "starting_structure": "a calculated one from the Alexandria database"}, "ground_state": {"method": "r²SCAN", "program": "our DFT code", "energy_above_hull_meV_per_atom": 42, "magnetic_order": "ferromagnetic"}, "notes_on_the_results": {"notes": ["In 10²¹ V/m², Vzz comes out as +29.0 (asymmetry 0.10) at Pa1 and +18.1 (asymmetry 0.92) at Pa2. That isn't given as a value, since the f shell may be partly filled, and this calculation can't be relied on for which of its orbitals are filled.", "At Ni, S1, S2, S3, S4 and S5, a coarser mesh of k-points may change the gradient by up to a quarter, or by 0.04 × 10²¹ V/m² where it is small.", "The gradients are those of the magnetic state, whose order, uneven filling of the orbitals or slight distortion can give a site a gradient or an asymmetry that the structure's symmetry forbids. Where it makes a site's atoms differ, the largest is given. Vzz runs from −0.049 to +0.037 at Li, from +1.24 to +1.38 at Ni, from +12.7 to +18.1 at Pa2, from −4.48 to −4.27 at S1, from +1.79 to +1.90 at S2, from +3.21 to +3.51 at S3 and from −4.70 to −4.47 at S4. An NQR line leaves out the hyperfine field of that order, which would split it.", "Where the asymmetry is near 1, Vzz's sign and axis say little.", "The remaining notes are on the crystal's structure and ground state.", "The ground state's moments on protactinium are the spins alone, without the orbital moments that spin–orbit coupling brings. The real moments on protactinium, and their order, may be quite different, or they may vanish.", "In its magnetic order, a distortion shifts atoms by up to 0.03 Å, which is averaged out in the structure that is given.", "Spin–orbit coupling takes the ground state's density of states at the Fermi level from 0.47 to 0.61 per eV per atom."]}, "run_times": {"this_property": ["Our DFT code, r²SCAN single point with electric field gradients, 2 runs (18 atoms, spin-polarised): 4.8 min (640 k-points) and 8.7 min (300 k-points) on 16 vCPUs."]}}